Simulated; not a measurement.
{"formula": "Sn2O3", "space_group": "R-3", "property": "phonon spectrum", "method": {"name": "harmonic phonons by finite displacements in r²SCAN+rVV10", "program": "The DFT code for the forces and phonopy 4.13 for the interpolation, with our own scripts for the force constants and sums", "known_error": "In our tests of r²SCAN on insulators without moments, the highest optical frequency at Γ, without any longitudinal shift, was typically 1.3% from the measured one (91 crystals) and the entropy at 298 K 1.2% (62), with nine in ten within about 6 and 4%, but one soft polar mode was 30% too low."}, "notes": ["The force constants are from frozen waves at 4 distinct wavevectors, on a superlattice that is at least 10 Å across.", "The LO–TO splitting is from Born charges and ε∞ found by perturbation theory with r²SCAN.", "The optical frequencies at Γ are without the shift of the longitudinal modes.", "The sums over the modes are given whether or not the crystal survives to each temperature, and leave out anharmonicity and thermal expansion.", "An instability between the calculated wavevectors could be missed, as could a weak one to a uniform strain.", "The Debye temperature is that of a Debye spectrum with the same mean frequency, and can lie far from the usual one, which rests on the sound waves.", "Wavevectors q are in the reciprocal axes of the conventional cell.", "The values leave out spin–orbit coupling.", "The remaining notes are on the crystal's structure and ground state.", "The gap in r²SCAN+rVV10 is typically 20 to 30% too narrow, by our tests."], "caution": "Some of these results are doubtful; see the notes after them.", "structure": {"cell": {"a": 5.314, "c": 20.602}, "sites": [["Sn", "6c", 0, 0, 0.1072], ["Sn", "6c", 0, 0, 0.3331], ["O", "18f", 0.0009, 0.3472, 0.0541]], "relaxed_in": "r²SCAN+rVV10", "starting_structure": "a calculated one from the Open Quantum Materials Database"}, "values": {"has_imaginary_modes": false, "highest_frequency_cm-1": 659, "optical_frequencies_at_gamma_cm-1": [117, 117, 123, 162, 169, 169, 169, 199, 199, 283, 283, 290, 290, 313, 341, 459, 459, 466, 466, 501, 501, 525, 541, 584, 594, 594, 653], "highest_longitudinal_frequency_at_gamma_cm-1": 659, "frequencies_at_zone_boundary_cm-1": {"q = (0, 0, 3/2)": [21, 21, 33, 115, 115, 123, 162, 169, 169, 184, 199, 199, 283, 283, 290, 290, 308, 345, 459, 459, 470, 470, 501, 501, 525, 584, 593, 593, 655, 658], "q = (0, 1/2, 1)": [50, 87, 99, 109, 116, 116, 125, 153, 156, 182, 210, 218, 266, 287, 291, 297, 301, 362, 444, 451, 476, 508, 516, 526, 527, 529, 576, 627, 630, 646], "q = (1/2, 0, 1/2)": [52, 83, 98, 109, 114, 120, 128, 152, 154, 182, 212, 220, 262, 286, 293, 296, 300, 361, 443, 451, 477, 494, 514, 522, 527, 529, 604, 620, 627, 647]}, "dispersion_cm-1": {"(ζ, 0, 0)": {"ζ = 0": [0, 0, 0, 117, 117, 123, 162, 169, 169, 173, 199, 199, 283, 290, 290, 312, 313, 341, 459, 459, 466, 487, 501, 525, 541, 584, 594, 594, 636, 653], "ζ = 3/4*": [31, 57, 88, 112, 115, 123, 133, 162, 168, 177, 204, 209, 278, 285, 294, 300, 305, 348, 453, 460, 477, 495, 497, 527, 535, 552, 573, 611, 640, 652], "ζ = 3/2": [50, 87, 99, 109, 116, 116, 125, 153, 156, 182, 210, 218, 266, 287, 291, 297, 301, 362, 444, 451, 476, 508, 516, 526, 527, 529, 576, 627, 630, 646]}, "(ζ, ζ, 0)": {"ζ = 0": [0, 0, 0, 117, 117, 123, 162, 169, 169, 173, 199, 199, 283, 290, 290, 312, 313, 341, 459, 459, 466, 487, 501, 525, 541, 584, 594, 594, 636, 653], "ζ = 1/3*": [72, 73, 101, 103, 105, 128, 134, 136, 143, 202, 219, 220, 270, 271, 292, 293, 296, 370, 429, 463, 473, 501, 504, 508, 547, 549, 569, 628, 638, 638], "ζ = 1/2": [50, 87, 99, 109, 116, 116, 125, 153, 156, 182, 210, 218, 266, 287, 291, 297, 301, 362, 444, 451, 476, 508, 516, 526, 527, 529, 576, 627, 630, 646]}, "(0, 0, ζ)": {"ζ = 0": [0, 0, 0, 117, 117, 123, 162, 169, 169, 188, 199, 199, 283, 283, 290, 290, 315, 341, 459, 459, 466, 466, 501, 501, 525, 584, 594, 594, 653, 659], "ζ = 3/4*": [14, 14, 23, 116, 116, 123, 162, 169, 169, 186, 199, 199, 283, 283, 290, 290, 312, 343, 458, 458, 468, 468, 501, 501, 525, 584, 594, 594, 654, 659], "ζ = 3/2": [21, 21, 33, 115, 115, 123, 162, 169, 169, 184, 199, 199, 283, 283, 290, 290, 308, 345, 459, 459, 470, 470, 501, 501, 525, 584, 593, 593, 655, 658]}}, "density_of_states": {"bin_width_cm-1": 40, "percent_of_modes": [2, 4, 12, 10, 5, 7, 3, 14, 2, 1, 1, 8, 9, 8, 4, 6, 4]}, "mean_frequency_cm-1": 329, "mean_frequency_by_element_cm-1": {"Sn": 173, "O": 433}, "debye_temperature_of_the_mean_frequency_K": 631, "widest_gap_cm-1": 60, "branch_groups": [{"branches": 12, "range_cm-1": [0, 227], "kinetic_energy_percent": {"Sn": 78, "O": 22}}, {"branches": 5, "range_cm-1": [262, 315], "kinetic_energy_percent": {"O": 61, "Sn": 39}}, {"branches": 1, "range_cm-1": [341, 369], "kinetic_energy_percent": {"O": 94}}, {"branches": 12, "range_cm-1": [429, 659], "kinetic_energy_percent": {"O": 95}}], "zero_point_energy_meV_per_atom": 61.2, "vibrational_free_energy_meV_per_atom": {"50 K": 61, "100 K": 59, "200 K": 47, "298 K": 28, "600 K": -67, "1000 K": -250}, "vibrational_entropy_J_per_K_mol_atoms": {"50 K": 2.2, "100 K": 6.5, "200 K": 15.0, "298 K": 22.2, "600 K": 37.4, "1000 K": 49.6}, "isochoric_heat_capacity_J_per_K_mol_atoms": {"50 K": 3.9, "100 K": 8.9, "200 K": 15.9, "298 K": 19.6, "600 K": 23.3, "1000 K": 24.3}, "isochoric_specific_heat_at_298_K_J_per_g_K": 0.344, "mean_on_site_force_constant_N_per_m": {"Sn": 303, "O": 199}, "rms_displacement_along_one_axis_at_298_K_Å": null, "rms_displacement_along_one_axis_at_0_K_Å": null, "rms_displacement_by_axis_at_298_K_Å": null}, "ground_state": {"method": "r²SCAN+rVV10", "program": "dft", "energy_above_hull_meV_per_atom": 85, "magnetic_order": "none"}, "notes_on_the_results": {"notes": ["No mode is imaginary at the wavevectors that were calculated. Between them the interpolation dips to 6i cm⁻¹ in a few modes, which is probably its own error. Calculated directly at q = (1/8, 0, 1/8), where it gave 5i, the lowest mode is 13 cm⁻¹.", "The zone's boundary is listed only where a wave doubles the cell. The softest mode there has 83% of its kinetic energy on Sn and 17% on O, and moves the atoms mostly perpendicular to c.", "The displacements are unsettled and may be far off, and the sums at 50 to 200 K are less sure than the rest, since they rest on the longest waves, which the interpolation makes too soft.", "The dispersion's lines are in the reciprocal axes of the conventional cell, and run from Γ up to the wave that doubles the primitive cell. A point with * is interpolated, which is least sure for the lowest branches, and can make a real mode imaginary. At ζ = 0 the longitudinal modes have their shift for that direction. Here the interpolation may well make the lowest modes too soft.", "The remaining notes are on the crystal's structure and ground state.", "Only estimates put some other structures of this formula higher, so one may still be lower. They rest partly on a stored DFT result in the DFT code's r²SCAN, shifted by a fit to the scale of the DFT code's r²SCAN+rVV10, and partly on a structure that a learned potential relaxed, and DFT didn't."]}, "run_times": {"this_property": ["r²SCAN+rVV10 single point (10 atoms, 128 k-points): 18 s on 4 vCPUs (AMD EPYC).", "r²SCAN+rVV10 single point, 63 runs: from 8 s (10 atoms, 128 k-points) to 73 s (80 atoms, 20 k-points) on 16 vCPUs (AMD EPYC), summing to 28 min.", "r²SCAN DFPT permittivity and Born charges with their ground state (10 atoms, 81 k-points, further k-points of its own for the field's response): 30 s on 4 vCPUs (Intel Xeon Platinum 8259CL).", "phonopy, phonon spectrum and thermal properties from given force constants (10 atoms): 4 s on 4 vCPUs (AMD EPYC).", "phonopy, phonon density of states from given force constants (10 atoms): 3 s on 4 vCPUs (AMD EPYC).", "phonopy, phonon dispersion from given force constants (10 atoms): 2 s on 4 vCPUs (AMD EPYC).", "Together these used 7.5 vCPU-hours."]}}